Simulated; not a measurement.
{"formula": "MnPd4Sb", "space_group": "C2/m", "property": "magnetic ground state among collinear orders", "method": {"name": "r²SCAN", "program": "dft", "known_error": "On metals of V to Ni other than oxides and halides in our tests, it told rightly whether a magnet has a net moment or is an antiferromagnet in 82 of 96, made strong magnets' net moments 14% too large on average, and gave moments to 13 of 22 that have no magnetic order. Its competing phases and elements may have used any of our builds. Put on one zero, their energies agreed within 0.13 meV per atom in nine of ten, but about one magnetic run in fifty ended in another state."}, "notes": ["The moments are spins alone, and a site's is that within a sphere whose radius is about 0.4 of its atom's shortest bond.", "A label such as Pd1 counts that element's sites, in the structure's order.", "The values with spin–orbit coupling rest on a further run, with no atom moved and the spins started along c. All the others leave it out.", "Plain r²SCAN's moments in the antiferromagnetic metals that we tested were about right where the measured ones are large, but 1 to 2 μB too high where those are about 2 μB or less. Plain r²SCAN also gives moments, small or large, to many metals that have no magnetic order."], "caution": "Some of these results are doubtful; see the notes after them.", "values": {"magnetic_order": "antiferromagnetic", "kind_of_order_is_decided_in_this_method": true, "net_moment_μB_per_formula_unit": 0.0, "site_moments_μB": {"Mn": [4.18, -4.18], "Pd1": [0.1, -0.1]}, "with_spin_orbit": {"sizes_of_spin_moments_μB": {"Mn": 4.18}}, "without_it_on_the_same_k_points": {"sizes_of_spin_moments_μB": {"Mn": 4.18}}, "list_of_orders": [{"order": "the ground state's order (spins opposed in half of the Mn–Mn pairs at 4.65 Å and none at 5.05 Å)", "energy_meV_per_magnetic_atom": -29}, {"order": "spins opposed in all of the Mn–Mn pairs at 4.65 Å and half at 5.05 Å", "energy_meV_per_magnetic_atom": -16.3}, {"order": "spins opposed in 3/4 of the Mn–Mn pairs at 4.65 Å and half at 5.05 Å", "energy_meV_per_magnetic_atom": -13.8}, {"order": "spins opposed in none of the Mn–Mn pairs at 4.65 Å and all at 5.05 Å", "energy_meV_per_magnetic_atom": -13.5}, {"order": "parallel spins", "energy_meV_per_magnetic_atom": 0}]}, "structure": {"cell": {"a": 4.619, "b": 9.034, "c": 4.623, "beta": 99.06}, "sites": [["Mn", "2a", 0, 0, 0], ["Pd", "4g", 0, 0.3402, 0], ["Pd", "4h", 0, 0.1586, 0.5], ["Sb", "2d", 0, 0.5, 0.5]], "relaxed_in": "r²SCAN", "starting_structure": "a calculated one from the Alexandria database"}, "ground_state": {"method": "r²SCAN", "program": "dft", "energy_above_hull_meV_per_atom": 48}, "notes_on_the_results": {"notes": ["By their coarse meshes of k-points, the list's energies can be several meV off.", "Spins are opposed in half of the Mn–Mn pairs at 4.62 Å and in none at 5.07 Å. The spins form alternating (001) layers, 4.6 Å apart.", "This is the lowest state found from seven collinear starts. The list's distances and energies, per Mn, are from rougher runs with fewer k-points, on the structure relaxed from parallel spins. With the two compared states relaxed and with the full k-points, this state lies 37 meV per Mn below parallel spins. The list leaves out further states, from −13.1 up."]}}